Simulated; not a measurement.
{"formula": "Nb2Rh2In", "space_group": "P4/mbm", "property": "electric field gradients and quadrupole couplings", "method": {"name": "r²SCAN", "program": "dft", "known_error": "In our tests on 74 crystals, 83 quadrupole couplings of various elements lay typically 10% from the measured ones, and within 25% four times in five, though small ones can be far off."}, "notes": ["The gradients are for atoms at rest. Vzz is the tensor's principal value of largest size. A coupling is the size of eQVzz/h, for the isotope's tabulated quadrupole moment Q (Stone, IAEA, INDC(NDS)-0833, 2021).", "Spin–orbit coupling is left out, which can move the gradients at and beside In. In our tests it moved some heavy elements' by next to nothing, and Bi's in Bi₂Se₃ by over half."], "caution": "Some of these results are doubtful; see the notes after them.", "structure": {"cell": {"a": 7.603, "c": 2.964}, "sites": [["Nb", "4g", 0.1657, 0.6657, 0], ["Rh", "4h", 0.3719, 0.8719, 0.5], ["In", "2b", 0, 0, 0.5]], "relaxed_in": "r²SCAN", "starting_structure": "a calculated one from the Alexandria database"}, "values": {"sites": {"Nb": {"Vzz_1e21_V_per_m2": 10.5, "asymmetry": 0.01, "isotope": "93Nb", "quadrupole_coupling_size_MHz": 81.6, "highest_NQR_line_MHz": 13.6}, "Rh": {"Vzz_1e21_V_per_m2": -3.62, "asymmetry": 0.11}, "In": {"Vzz_1e21_V_per_m2": 4.17, "asymmetry": 0.0, "Vzz_axis": "along c (towards a neighbouring In)", "isotope": "115In", "quadrupole_coupling_size_MHz": 77.8, "highest_NQR_line_MHz": 13.0}}}, "ground_state": {"method": "r²SCAN", "program": "dft", "energy_above_hull_meV_per_atom": 46, "magnetic_order": "none"}, "notes_on_the_results": {"notes": ["By Löwdin's projections, In's p orbital along the axis of Vzz holds 0.72 electrons, and the two across it 0.83 each on average. These counts move charge from anions to cations, so they compare only between sites with like neighbours, and to about 0.03 electron. In our tests an imbalance of under 0.2 electron followed the gradient poorly.", "At Nb and Rh, a coarser mesh of k-points may change the gradient by up to a quarter, or by 0.04 × 10²¹ V/m² where it is small."]}, "run_times": {"this_property": ["r²SCAN single point with electric field gradients (10 atoms, 2,268 k-points): 14 s on 16 vCPUs (AMD EPYC).", "r²SCAN single point with electric field gradients (10 atoms, 1,078 k-points): 25 s on 4 vCPUs (AMD EPYC).", "r²SCAN single point (10 atoms, 500 k-points): 22 s on 4 vCPUs (AMD EPYC).", "Together these used 6.9 vCPU-minutes."]}}